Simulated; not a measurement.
{"step": "TiCl2* + H* → TiCl* + HCl*", "face": "γ-TiAl(110)", "about": "Part of a network of reactions for the thermal atomic layer deposition of TiAl on itself. The slab was cut from the crystal at rev-vdW-DF2's lattice (a = 2.808, c = 4.064 Å), and is 8.4 Å thick, with its lowest 57% of atoms held and Al outermost. Its indices are those of the usual four-atom cell, whose a is √2 times that one. In rev-vdW-DF2 it had the lowest surface energy, by only 1 to 3%, of 8 endings of 5 low-index faces that aren't polar, each in its smallest cell, at chemical potentials midway between those of the film's equilibria with its two neighbouring solids. In rev-vdW-DF2's tests of this slab with Cl, CO and an adatom, a finer k-mesh than the energies' moved an energy of adsorption by up to 0.02 eV (1.3%), a wider cell (where the site was the same) by 0.02 eV (1.4%), and more held layers by 0.09 eV (6.0%), where the percentages are of those energies' mean size. The film is taken to be this form of the crystal, though it may grow in another, or be amorphous. The clean slab has no moment in rev-vdW-DF2, but r²SCAN+rVV10 has a magnetic state that is 5 meV an atom lower, which isn't used.", "method": "Plane-wave PAW DFT in our DFT code. rev-vdW-DF2 made the structures and vibrations, from starts that learned potentials proposed, and r²SCAN+rVV10, optB88-vdW and RPBE are single points on those structures. optB88-vdW is close kin to rev-vdW-DF2, so their agreement shows little, and RPBE has no dispersion, so it binds large fragments too weakly. A star marks what is adsorbed. Each fragment is alone in its cell on a clean face, where a film that grows is crowded and rough. Energies are electronic, with no zero-point energy unless they say so. The slab is Al48Ti36, with its lowest 48 atoms held, in a cell of 1.37 nm² by 25 Å, with a dipole correction. Its k-mesh is 2×2 shifted for structures and 3×3 for energies, which are extrapolated from a Gaussian smearing of 0.2 eV. Each energy had a search for lower electronic states. rev-vdW-DF2's also tested for a magnet, and the other methods have spin only where it found one. Wavenumbers are with the slab held still, so by the reduced mass the stretch of a bond to one of its atoms is too low, by up to about half where that atom is much the lighter. Reactants and products are each at their lowest found, and apart, from runs that aren't among those timed here. Atoms count as bonded within 1.22 times the sum of their covalent radii plus 0.1 Å, and hollows of different stacking aren't told apart.", "search": "The learned potential PET-MAD began 18 scans and 40 guesses with the bonds half made, and refined the lowest, which it also tried at 24 other places. Another learned potential climbed from 32 copies of the lowest tops. DFT tried 4 of the lowest paths, and a lower one may exist. Moves between sites and conformers are taken to be faster than the step. One calculator jumped between all these structures, which is the likely cause of any warning on its trajectory's energy.", "known_errors": ["Against 15 barriers of small molecules on Ru, Rh, Ir and NiAl, derived from measurements (three are those of functionals that match molecular beams, one of them RPBE), the mean absolute error was 0.41 eV (46% of the mean size) in rev-vdW-DF2, 0.50 (55%) in r²SCAN+rVV10, 0.35 (39%) in optB88-vdW and 0.16 (18%) in RPBE. On average rev-vdW-DF2 put the 7 from the gas 0.56 eV (77%) too low, the 5 splittings on the surface 0.29 eV (31%) too low and the 3 recombinations 0.28 eV (22%) too high. In rev-vdW-DF2, 29 differences between them of over 0.2 eV (0.87 on average) were 58% off, and 86% had the right sign. So rev-vdW-DF2 missed our pass mark (0.2 eV and 25%, with differences under 50% off and 85% right in sign). RPBE met it. Trends between faces are barely tested. No measured case had a halogen, a precursor or a large ligand, or was on Mo or a silicide.", "In all 26 whole reactions that were checked against tabulated enthalpies (of metal halides, carbonyls and RuO₄), all four methods put the way from the gaseous precursor to the film too far uphill, by a mean 1.6 to 1.9 eV a molecule (47% to 57% of the mean size). Their spread doesn't show this error, and how it's shared among the steps is unknown.", "A random 162 steps were searched again on PET-MAD alone, about three times as hard and from another seed. In rev-vdW-DF2 its top was over 0.1 eV lower (about 14% of a typical barrier) in 24, and that much higher in 11. Only 10 of the lower ones were converged saddles that lead to the products, and those were at most 0.5 eV lower.", "As a test of the program alone, VASP made r²SCAN+rVV10 single points on the same structures for 1099 steps of smaller fragments without spin. Its barriers differed from our DFT code's by a mean 0.004 eV (0.6% of their mean size), and by at most 0.03."], "outcome": "The top is a saddle that was converged on DFT's forces, with a negative curvature along its mode. DFT relaxations from its two sides gave the structures before and after it. Those could stop at 0.05 eV/Å, so either may be a shelf and no true minimum.", "top_above_the_reactants_eV": {"rev-vdW-DF2": 2.45, "r²SCAN+rVV10": 2.65, "optB88-vdW": 2.48, "RPBE": 2.17, "range": "0.48 eV, 20% of their mean size (0.20 eV without RPBE)"}, "reaction_energy_eV": {"rev-vdW-DF2": 2.45, "r²SCAN+rVV10": 2.65, "optB88-vdW": 2.47, "RPBE": 2.1, "range": "0.55 eV, 23% of their mean size (0.20 eV without RPBE)", "signs": "agree"}, "rates": {"about": "By transition-state theory, at kT/h over the highest in free energy of the top and the two sides, with no tunnelling, diffusion or count of equivalent paths. Where two fragments meet, a constant is per site, and is to be multiplied by both coverages. The adsorbate's atoms vibrate harmonically on a rigid slab, with imaginary modes and those under 50 cm⁻¹ raised to that, which understates the entropy of what is loosely bound.", "°C": [200, 300, 400], "forward": {"rev-vdW-DF2_zero_point_change_to_the_top_eV": -0.02, "rev-vdW-DF2_prefactor_over_the_top_at_300_°C_per_s": "7.6e+13", "log10_rate_constant_per_s": {"rev-vdW-DF2": [-12.1, -7.5, -4.2], "r²SCAN+rVV10": [-14.3, -9.3, -5.7], "optB88-vdW": [-12.4, -7.7, -4.4], "RPBE": [-9.1, -5.0, -2.1], "range": [5.2, 4.3, 3.6], "range_without_RPBE": [2.2, 1.8, 1.5]}}, "backward": {"rev-vdW-DF2_zero_point_change_to_the_top_eV": 0.0, "rev-vdW-DF2_prefactor_over_the_top_at_300_°C_per_s": "1.2e+12", "log10_rate_constant_per_s": {"rev-vdW-DF2": [12.1, 12.1, 12.1], "r²SCAN+rVV10": [12.1, 12.1, 12.1], "optB88-vdW": [12.0, 12.1, 12.1], "RPBE": [11.4, 11.5, 11.6], "range": [0.7, 0.6, 0.5], "range_without_RPBE": [0.1, 0.0, 0.0]}}}, "in_rev-vdW-DF2": {"apart": {"TiCl2*": "Ti to 4 Al and 1 Ti; Cl to 1 Al (×2)", "H*": "H to 1 Al and 2 Ti", "TiCl*": "Ti to 4 Al and 1 Ti", "HCl*": "no bond to the slab"}, "along_the_path": {"before": {"eV_against_the_top_on_the_structures_mesh": -2.16, "parting_Ti1–Cl3_Å": 2.4, "forming_Cl3–H4_Å": 2.97, "bonded": "Ti to 4 Al and 1 Ti; Cl to 1 Al (×2); H to 1 Al"}, "top": {"eV_against_the_top_on_the_structures_mesh": 0.0, "parting_Ti1–Cl3_Å": 4.01, "forming_Cl3–H4_Å": 1.31, "bonded": "Ti to 4 Al and 1 Ti; Cl to 1 Al"}, "after": {"eV_against_the_top_on_the_structures_mesh": -0.01, "parting_Ti1–Cl3_Å": 4.64, "forming_Cl3–H4_Å": 1.31, "bonded": "Ti to 4 Al and 1 Ti; Cl to 1 Al"}}, "at_the_top": {"bonds_to_the_slab_Å": {"Ti1–Ti(s)": [2.51], "Ti1–Al(s)": [2.77, 2.77, 2.79, 2.79], "Cl2–Al(s)": [2.5]}, "own_bonds_Å": {"Ti1–Cl2": 2.37, "Cl3–H4": 1.31}, "bader_charge_e": -0.05, "bader_charges_e": {"Ti1": 0.8, "Cl2": -0.76, "Cl3": -0.34, "H4": 0.26}, "work_function_eV": {"clean": 4.29, "with_it": 4.53}, "d_band_centre_of_the_bonded_atoms_when_clean_eV": 1.13, "moment_of_the_cell_μB": 0.74, "largest_move_of_a_slab_atom_Å": 0.16, "wavenumbers_cm-1": "22i 19 54 57 92 123 154 172 191 208 328 2543", "structure_Å": "Ti1 0.00 0.00 1.15; Cl2 -1.49 1.23 2.51; Cl3 3.33 0.15 3.39; H4 3.61 0.12 2.11; Ti(s) -0.13 0.06 -1.36; Al(s) 2.14 -1.34 0.01; Al(s) -2.13 -1.39 0.00; Al(s) 2.09 1.42 0.00; Al(s) -2.14 1.47 0.11"}}, "doubts": ["Some of these results are doubtful; see the notes after them."], "notes_on_the_results": {"doubts": ["TiCl2* has a moment, but r²SCAN+rVV10 would make the whole slab a magnet. So that method ran without spin, and its energy includes rev-vdW-DF2's change with spin, of -0.02 eV.", "TiCl2* has a moment in RPBE that differs from rev-vdW-DF2's by over 2 μB, so that energy may include the slab's own magnetism.", "TiCl* has a moment, but r²SCAN+rVV10 would make the whole slab a magnet. So that method ran without spin, and its energy includes rev-vdW-DF2's change with spin, of -0.03 eV.", "The top has a moment, but r²SCAN+rVV10 would make the whole slab a magnet. So that method ran without spin, and its energy includes rev-vdW-DF2's change with spin, of -0.04 eV."]}, "run_times": ["a search for a fragment's poses with the learned potential PET-MAD (87 atoms): 450 s on 16 vCPUs (Intel Xeon).", "a search for a step's saddles with the learned potential PET-MAD (88 atoms): 1,892 s on 16 vCPUs (AMD EPYC).", "rev-vdW-DF2 search for a saddle and its ends in our DFT code, with the learned potential PET-MAD choosing the steps (88 atoms): 1,621 s on 16 vCPUs (AMD EPYC).", "rev-vdW-DF2 relaxation of a slab in our DFT code (84 atoms): 24 s on 16 vCPUs (AMD EPYC).", "rev-vdW-DF2 single point on a slab in our DFT code, with a search for lower electronic states, 4 runs (84 to 88 atoms): 22 to 1,103 s each on 16 vCPUs (AMD EPYC, Intel Xeon).", "r²SCAN+rVV10 single point on a slab in our DFT code, with a search for lower electronic states, 2 runs (84 to 88 atoms): 85 to 131 s each on 16 vCPUs (AMD EPYC).", "optB88-vdW single point on a slab in our DFT code, with a search for lower electronic states, 2 runs (84 to 88 atoms): 35 to 419 s each on 16 vCPUs (AMD EPYC, Intel Xeon).", "RPBE single point on a slab in our DFT code, with a search for lower electronic states, 2 runs (84 to 88 atoms): 26 to 577 s each on 16 vCPUs (AMD EPYC, Intel Xeon).", "searches for saddles and their ends with a learned potential, and not DFT (88 atoms): 8 s on one shared H100.", "rev-vdW-DF2 force constants of an adsorbate by finite differences in our DFT code (88 atoms): 579 s on 16 vCPUs (AMD EPYC)."]}